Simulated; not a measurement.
{"material": "amorphous SiO₂/largely crystalline HfO₂ with an oxide layer of 75% Ba and 25% B", "family": "dipole layers between amorphous silica and largely crystalline hafnia", "design": {"dopant": "B", "codopant": "Ba", "share": 75}, "added_cations_1e14_per_cm2": {"B": 1.81, "Ba": 5.44}, "method": "Learned potentials made this structure. NEP89 quenched the two films, and PET-MAD relaxed them, and then, with every mass set to 25 u, melted the middle of the stack at 5000 K, held it at 3200 K for 4.5 ps, cooled it to 1400 K in 9 ps and then to 100 K, and relaxed it. r²SCAN at 500 eV (PAW, Γ point, dipole correction) then relaxed it for up to 12 steps, towards 0.12 eV/Å. Atoms tagged 0 stayed where the potentials put them, and those tagged 2 moved as one body. The undoped stacks' and crystalline oxides' values were calculated beforehand in the DFT code, with the same PAW files. A threshold shift is the vacuum step of a blank, which is the same stack with a layer of HfO₂, less this stack's.", "check_against_measurements": "This method missed its check: for six elements, differences between mean shifts were 0.32 V off, where 0.25 was allowed and predicting no change gives 0.44. That supports a large change's direction, and not its size. The other quantities are unchecked. No measured shift was compared for B. No measured shift was compared for Ba.", "limits": "There is no silicon channel, gate metal or fixed charge, and the layer was put at the interface by hand. The potentials have no explicit long-range electrostatics. PET-MAD's energies favour large dipoles more than r²SCAN's do, so it probably exaggerates differences between layers. The slab's free faces can set its gap. The melt's height is fixed by an assumed volume for each oxide, which the added thickness mostly repeats.", "note": "This is one small glass. Its step scatters from glass to glass by 0.6 to 1.2 V, depending on the layer, so only the mean of many is a prediction. A state's shares are as the DFT code divides it among the atoms, and another division would give other shares.", "zero_of_the_shifts": "The blank only adds HfO₂ to HfO₂, which should shift nothing, yet its vacuum step lies 0.26 ± 0.05 V from that of the stack with no layer, for an unknown cause. So the zero of these shifts is unsure by about that much, and those from the blank were mostly more negative than the measured ones.", "threshold_shift_of_all_cells_V": {"mean": -1.201, "standard_error": 0.093, "cells": 127, "mean_from_the_stack_with_no_layer": -0.94}, "r2SCAN": {"vacuum_step_hafnia_less_silica_eV": -0.239, "slab_gap_eV": 3.993, "highest_filled_state_shares": {"O": 0.95, "Si": 0.0, "Hf": 0.05, "Ba": 0.0, "B": 0.0}, "lowest_empty_state_shares": {"O": 0.65, "Si": 0.12, "Hf": 0.01, "Ba": 0.2, "B": 0.02}, "threshold_shift_V": -1.552, "largest_force_left_eV_per_angstrom": 0.115, "dopants": {"B": {"effective_coordination_number": 2.94, "oxygen_bond_angstrom": 1.378, "share_of_its_oxygens_on_Si": 0.33, "share_of_its_oxygens_on_Hf": 0.5}, "Ba": {"effective_coordination_number": 4.44, "oxygen_bond_angstrom": 2.62, "share_of_its_oxygens_on_Si": 0.43, "share_of_its_oxygens_on_Hf": 0.62}}, "Si_O_Si_bridges": 44, "oxygens_on_one_Si": 8, "O_O_bonds": 0}, "structure_from_the_learned_potentials": {"cell_angstrom": [10.5, 10.5, 29.0], "elements": "O O Si O Si O Si O O O O Si O Si O O Si O O O O O O Si O O O O Si O O O Si Si Si O O Si O O Si O Si O O Si Si O O Si O Si Si O Si Si O O O O O O O O O O O Si O O Si Si Hf O O Hf O Hf Hf O O O O O O Hf O Hf O O O O O Hf Hf O Hf Hf O O Hf Hf O O Hf Hf Hf O O Hf O Hf O O O O O O Hf Hf O O O Hf O Hf O O O O O O O O O O O O Hf O O O Hf Hf O O Ba O B Ba O O Ba Ba O O Ba O O Ba B", "tags": "11100011000100101010111111001111011110100100110001010000101110011011010122222211221222221121222212211121121121211122221212121121112111112112112111111111111111111", "positions_angstrom": [[0.969, 2.721, 13.905], [3.871, 2.96, 9.468], [0.403, 6.459, 12.628], [10.055, 2.446, 8.802], [4.059, 4.326, 5.852], [10.076, 6.903, 7.643], [2.57, 6.884, 10.537], [6.526, 3.76, 12.534], [9.13, 8.247, 5.765], [6.52, 6.773, 7.606], [8.006, 0.011, 5.697], [4.605, 9.227, 10.534], [5.602, 4.932, 5.786], [1.937, 6.441, 5.544], [1.389, 7.452, 9.571], [5.473, 0.71, 6.434], [6.604, 4.973, 15.597], [7.048, 4.171, 7.838], [7.783, 8.02, 13.958], [9.766, 10.467, 7.55], [9.045, 0.393, 10.006], [5.488, 8.263, 9.599], [3.985, 0.066, 9.841], [3.257, 1.421, 9.309], [8.958, 2.781, 13.275], [7.95, 5.313, 16.464], [3.003, 5.303, 5.006], [2.064, 6.485, 7.169], [10.486, 3.367, 12.85], [10.344, 4.987, 13.098], [1.551, 4.019, 9.136], [3.387, 5.713, 9.754], [3.913, 1.186, 6.278], [8.362, 6.576, 10.86], [7.225, 4.206, 9.432], [5.53, 9.878, 11.753], [8.384, 5.193, 10.011], [9.46, 9.825, 6.06], [7.258, 2.75, 10.192], [7.665, 1.368, 7.891], [1.809, 9.397, 5.801], [7.988, 7.733, 9.754], [6.841, 5.403, 6.783], [6.835, 9.361, 7.81], [9.804, 7.013, 11.497], [0.756, 2.769, 9.805], [6.793, 7.977, 8.665], [0.389, 10.054, 5.276], [3.007, 0.001, 5.568], [5.344, 0.806, 12.578], [3.948, 2.685, 5.559], [3.135, 4.339, 8.893], [1.074, 7.456, 8.004], [0.328, 6.162, 5.239], [9.141, 1.09, 8.566], [9.542, 6.713, 6.117], [4.999, 2.002, 11.518], [3.537, 4.511, 7.332], [3.446, 8.182, 11.03], [4.403, 0.658, 13.814], [0.204, 3.105, 11.282], [3.166, 1.264, 7.724], [1.465, 8.93, 7.364], [0.578, 7.433, 13.865], [2.833, 1.188, 18.372], [2.218, 7.992, 5.039], [6.885, 1.236, 13.21], [7.355, 2.814, 13.523], [8.254, 5.712, 6.003], [1.777, 1.5, 9.97], [6.946, 0.243, 6.94], [5.964, 3.235, 11.106], [9.878, 8.759, 23.557], [2.875, 2.262, 21.988], [8.124, 4.666, 23.984], [8.127, 0.851, 22.469], [9.873, 2.264, 21.985], [4.626, 0.851, 22.472], [4.711, 5.073, 18.552], [8.186, 1.112, 20.306], [2.875, 7.509, 21.972], [1.126, 9.903, 23.989], [8.091, 8.893, 20.119], [8.13, 9.908, 23.99], [9.877, 4.982, 22.169], [6.377, 8.76, 23.561], [6.375, 10.236, 22.18], [1.128, 6.097, 22.452], [2.8, 9.129, 18.287], [6.439, 3.892, 18.336], [4.623, 9.907, 23.994], [4.426, 10.44, 16.574], [9.882, 7.51, 21.969], [2.877, 3.515, 23.57], [6.376, 3.518, 23.565], [8.124, 2.222, 23.941], [2.907, 2.563, 19.843], [9.875, 3.516, 23.567], [9.878, 10.236, 22.173], [6.574, 5.987, 14.295], [4.612, 10.377, 18.52], [8.086, 5.152, 18.681], [4.628, 2.22, 23.945], [4.638, 3.666, 20.057], [6.353, 7.773, 19.843], [1.126, 0.85, 22.467], [9.881, 2.576, 19.881], [1.169, 6.359, 20.231], [1.126, 7.461, 23.928], [9.884, 7.806, 19.895], [1.127, 4.66, 23.985], [1.183, 5.142, 18.514], [1.146, 3.63, 20.031], [9.793, 6.523, 18.362], [6.376, 4.983, 22.164], [8.129, 7.467, 23.923], [6.372, 2.262, 21.985], [2.878, 4.98, 22.171], [2.906, 7.728, 19.824], [8.127, 6.1, 22.45], [0.982, 5.371, 16.491], [4.628, 4.664, 23.986], [6.374, 6.413, 18.399], [2.876, 8.758, 23.56], [1.032, 1.102, 20.282], [8.034, 10.346, 18.694], [1.122, 2.217, 23.942], [4.604, 6.335, 20.28], [2.991, 6.439, 18.216], [4.639, 8.875, 19.995], [6.378, 7.513, 21.971], [2.915, 3.922, 18.205], [8.145, 3.646, 20.144], [9.898, 9.263, 18.382], [1.158, 8.869, 20.164], [9.732, 1.323, 18.143], [4.63, 7.466, 23.923], [7.017, 3.404, 15.005], [6.373, 2.515, 19.864], [2.876, 10.234, 22.176], [8.122, 6.374, 20.336], [4.609, 1.147, 20.301], [4.627, 6.099, 22.45], [1.235, 10.306, 18.702], [5.127, 5.05, 16.273], [0.655, 0.306, 16.562], [9.597, 7.598, 16.014], [5.786, 4.593, 10.195], [7.26, 6.885, 13.472], [9.842, 3.442, 15.922], [6.392, 1.13, 18.394], [8.686, 0.07, 16.459], [2.906, 1.666, 15.634], [6.366, 9.878, 15.402], [1.84, 6.259, 11.849], [7.325, 6.564, 12.102], [2.9, 6.525, 15.595], [6.453, 9.14, 18.16], [9.861, 3.998, 18.342], [9.088, 9.854, 11.994], [9.877, 0.512, 16.956]]}, "structure_after_r2SCAN": {"cell_angstrom": [10.5, 10.5, 29.0], "elements": "O O Si O Si O Si O O O O Si O Si O O Si O O O O O O Si O O O O Si O O O Si Si Si O O Si O O Si O Si O O Si Si O O Si O Si Si O Si Si O O O O O O O O O O O Si O O Si Si Hf O O Hf O Hf Hf O O O O O O Hf O Hf O O O O O Hf Hf O Hf Hf O O Hf Hf O O Hf Hf Hf O O Hf O Hf O O O O O O Hf Hf O O O Hf O Hf O O O O O O O O O O O O Hf O O O Hf Hf O O Ba O B Ba O O Ba Ba O O Ba O O Ba B", "tags": "11100011000100101010111111001111011110100100110001010000101110011011010122222211221222221121222212211121121121211122221212121121112111112112112111111111111111111", "positions_angstrom": [[0.985, 2.692, 13.865], [3.875, 2.941, 9.461], [0.393, 6.417, 12.618], [10.055, 2.446, 8.802], [4.059, 4.326, 5.852], [10.076, 6.903, 7.643], [2.563, 6.85, 10.533], [6.534, 3.687, 12.518], [9.13, 8.247, 5.765], [6.52, 6.773, 7.606], [8.006, 0.011, 5.697], [4.59, 9.19, 10.525], [5.602, 4.932, 5.786], [1.937, 6.441, 5.544], [1.396, 7.442, 9.564], [5.473, 0.71, 6.434], [6.62, 4.848, 15.562], [7.048, 4.171, 7.838], [7.781, 7.932, 13.932], [9.766, 10.467, 7.55], [9.058, 0.377, 9.995], [5.47, 8.242, 9.575], [3.959, 0.026, 9.83], [3.258, 1.401, 9.313], [8.968, 2.714, 13.219], [7.968, 5.163, 16.426], [3.003, 5.303, 5.006], [2.064, 6.485, 7.169], [10.488, 3.339, 12.827], [10.306, 4.955, 13.073], [1.559, 4.002, 9.108], [3.392, 5.693, 9.746], [3.913, 1.186, 6.278], [8.364, 6.56, 10.848], [7.245, 4.197, 9.428], [5.519, 9.822, 11.739], [8.403, 5.196, 9.971], [9.46, 9.825, 6.06], [7.313, 2.737, 10.169], [7.665, 1.368, 7.891], [1.809, 9.397, 5.801], [7.981, 7.73, 9.756], [6.841, 5.403, 6.783], [6.835, 9.361, 7.81], [9.797, 7.001, 11.496], [0.763, 2.761, 9.794], [6.793, 7.977, 8.665], [0.389, 10.054, 5.276], [3.007, 0.001, 5.568], [5.347, 0.759, 12.55], [3.948, 2.685, 5.559], [3.141, 4.319, 8.893], [1.074, 7.456, 8.004], [0.328, 6.162, 5.239], [9.141, 1.09, 8.566], [9.542, 6.713, 6.117], [5.039, 1.936, 11.453], [3.537, 4.511, 7.332], [3.444, 8.138, 11.037], [4.393, 0.649, 13.772], [0.219, 3.125, 11.257], [3.166, 1.264, 7.724], [1.465, 8.93, 7.364], [0.6, 7.372, 13.86], [2.835, 0.972, 18.328], [2.218, 7.992, 5.039], [6.9, 1.16, 13.158], [7.371, 2.731, 13.486], [8.254, 5.712, 6.003], [1.778, 1.49, 9.962], [6.946, 0.243, 6.94], [6.002, 3.18, 11.08], [9.887, 8.56, 23.494], [2.883, 2.063, 21.925], [8.132, 4.467, 23.921], [8.136, 0.653, 22.406], [9.881, 2.065, 21.922], [4.634, 0.653, 22.409], [4.717, 4.87, 18.501], [8.198, 0.917, 20.232], [2.883, 7.311, 21.909], [1.135, 9.705, 23.926], [8.098, 8.706, 20.056], [8.138, 9.709, 23.926], [9.885, 4.784, 22.106], [6.386, 8.562, 23.498], [6.384, 10.038, 22.116], [1.136, 5.898, 22.389], [2.796, 8.909, 18.214], [6.448, 3.688, 18.27], [4.632, 9.708, 23.931], [4.406, 10.243, 16.515], [9.89, 7.311, 21.906], [2.885, 3.316, 23.507], [6.384, 3.32, 23.502], [8.133, 2.023, 23.878], [2.919, 2.364, 19.788], [9.883, 3.317, 23.504], [9.886, 10.038, 22.11], [6.625, 5.859, 14.258], [4.615, 10.163, 18.465], [8.095, 4.951, 18.642], [4.636, 2.021, 23.882], [4.647, 3.468, 19.997], [6.362, 7.578, 19.786], [1.135, 0.652, 22.404], [9.89, 2.373, 19.826], [1.177, 6.164, 20.166], [1.135, 7.262, 23.864], [9.894, 7.607, 19.84], [1.135, 4.461, 23.922], [1.192, 4.938, 18.459], [1.162, 3.434, 19.964], [9.81, 6.311, 18.314], [6.385, 4.784, 22.101], [8.138, 7.269, 23.86], [6.38, 2.064, 21.922], [2.887, 4.781, 22.108], [2.909, 7.522, 19.768], [8.136, 5.902, 22.387], [1.001, 5.174, 16.431], [4.636, 4.465, 23.922], [6.382, 6.21, 18.352], [2.884, 8.56, 23.496], [1.03, 0.906, 20.219], [8.042, 10.146, 18.633], [1.13, 2.018, 23.879], [4.607, 6.138, 20.215], [2.992, 6.224, 18.163], [4.64, 8.675, 19.931], [6.387, 7.314, 21.908], [2.932, 3.697, 18.123], [8.151, 3.452, 20.09], [9.908, 9.05, 18.316], [1.168, 8.679, 20.111], [9.75, 1.114, 18.073], [4.638, 7.268, 23.86], [7.024, 3.276, 14.974], [6.384, 2.312, 19.796], [2.885, 10.036, 22.113], [8.134, 6.188, 20.274], [4.625, 0.945, 20.224], [4.635, 5.9, 22.387], [1.243, 10.101, 18.649], [5.136, 4.916, 16.21], [0.676, 0.102, 16.494], [9.59, 7.441, 16.003], [5.804, 4.552, 10.192], [7.27, 6.79, 13.449], [9.826, 3.267, 15.888], [6.407, 0.93, 18.311], [8.715, -0.128, 16.377], [2.912, 1.566, 15.674], [6.376, 9.805, 15.358], [1.815, 6.202, 11.818], [7.312, 6.502, 12.068], [2.903, 6.427, 15.582], [6.462, 8.938, 18.092], [9.868, 3.786, 18.289], [8.995, 9.8, 12.026], [9.898, 0.315, 16.888]]}, "run_times": ["melt and quench of 2 cells with the learned potential PET-MAD, 64 runs (161 atoms): 2,412 to 5,776 s each on 4 vCPUs (AMD EPYC, Intel Xeon).", "r²SCAN relaxation, 127 runs (161 atoms): 145 to 1,361 s each on 16 vCPUs (AMD EPYC, Intel Xeon).", "HSE06 single point, 4 runs (161 atoms): 415 to 1,049 s each on 16 vCPUs (AMD EPYC, Intel Xeon)."]}